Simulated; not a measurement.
{"formula": "SmTe", "space_group": "Fm-3m", "property": "the elastic constants, and the bulk, shear and Young's moduli", "method": {"name": "small strains, starting from the crystal as relaxed in PBEsol+U (U = 5 eV on Sm)", "program": "our DFT code", "run_in": "PBEsol+U", "as_run": ["Our DFT code strained the relaxed crystal, in PBEsol+U."], "in_general": "The cell is strained slightly along each independent direction, its atoms are relaxed, and the elastic constants are read from the stresses, in the ground state's own method and magnetic order. The moduli are Hill's means for a dense polycrystal at 0 K. They say how a perfect crystal gives at first, and nothing of when it yields or breaks. Our DFT code, VASP or ABINIT gives the forces and stresses, and our own scripts fit the constants to them. Outside our DFT code they also relax the atoms, and they correct VASP's stress for its cutoff.", "caveats": ["Its ground states have the 4f electrons of Sm in the valence, without multiplets, so a moment is a spin moment alone. The real Sm²⁺ ion has no moment in its ground state, since its orbital moment cancels its spin. So the magnetic order here isn't real, though in our tests with r²SCAN+U it moved the gap by 0.5 eV."]}, "values": {"bulk_modulus_in_GPa": 37, "shear_modulus_in_GPa": 25, "Young's_modulus_in_GPa": 60}, "structure": {"cell": {"a": 6.508}, "sites": [["Sm", "4a", 0, 0, 0], ["Te", "4b", 0.5, 0.5, 0.5]], "relaxed_in": "PBEsol+U (U = 5 eV on Sm)", "starting_structure": "a measured one from the Crystallography Open Database"}, "notes_on_the_results": {"notes": ["Our DFT code strained the relaxed crystal, in PBEsol+U.", "Elastic constants in GPa (atoms relaxed under strains of about 2%): C₁₁ = 97.7, C₁₂ = 6.0, C₄₄ = 15.7.", "A polycrystal, by Hill's mean: bulk modulus 36.6 GPa, shear modulus 24.5 GPa, Young's modulus 60.1 GPa, Poisson's ratio 0.23."]}, "run_times": {"this_calculation": ["Our DFT code, PBEsol+U relaxation in a fixed cell for the elastic constants, 2 runs (2 atoms, 18×18×18 k-mesh, spin-polarised, 1 step): 40 to 41 s each on 16 vCPUs.", "Our DFT code, PBEsol+U relaxation in a fixed cell for the elastic constants (2 atoms, 18×18×18 k-mesh, spin-polarised, 1 step): 17 s on 4 vCPUs (AMD EPYC).", "Together these used 23 vCPU-minutes."]}}